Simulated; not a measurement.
{"formula": "Y2MgAl", "space_group": "Fm-3m", "property": "plasma frequency and Fermi velocity", "method": {"name": "r²SCAN", "program": "The DFT code and BoltzTraP2 26.3.1", "known_error": "In our tests on 28 metals, its plasma frequencies missed the measured ones by 13% in the median and were mostly too high, most of all in the magnets Fe and FeSn, at 1.7 and 2.6 times the measured."}, "notes": ["BoltzTraP2 interpolated the bands from 195 irreducible k-points. The sums over the Fermi surface are at 300 K, without spin–orbit coupling. The plasma frequency is Drude's, unscreened. All electrons are taken to have one mean free path λ, which isn't calculated. Correlations that make electrons heavier are left out."], "values": {"plasma_frequency_eV": 3.07, "rms_fermi_velocity_1e5_m_per_s": 4.04, "resistivity_times_mean_free_path_1e-16_ohm_m2": 21.8}, "structure": {"cell": {"a": 7.369}, "sites": [["Y", "8c", 0.25, 0.25, 0.25], ["Mg", "4a", 0, 0, 0], ["Al", "4b", 0.5, 0.5, 0.5]], "relaxed_in": "r²SCAN", "starting_structure": "a calculated one from the Open Quantum Materials Database"}, "ground_state": {"method": "r²SCAN", "program": "dft", "energy_above_hull_meV_per_atom": 0, "magnetic_order": "none"}, "notes_on_the_results": {"notes": ["On their own k-mesh, these sums have 0.55 states per eV and atom at the Fermi level."]}, "run_times": {"this_property": ["r²SCAN single point with band energies, 5 runs (4 atoms, 432 k-points): from 5 s (bands at 35 k-points) to 22 s (bands at 320 k-points) on 4 vCPUs (AMD EPYC), summing to 65 s.", "BoltzTraP2, band interpolation and Boltzmann transport, 3 runs (4 atoms, 3 bands): from 4 s (84 irreducible k-points) to 5 s (35 irreducible k-points) on 4 vCPUs (AMD EPYC), summing to 13 s.", "Together these used 5.2 vCPU-minutes."]}}